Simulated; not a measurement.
{"formula": "InAlSb2", "space_group": "P-4m2", "property": "point defect", "of": {"defect": "Mg on In's site"}, "method": {"name": "r²SCAN+rVV10 supercell at one k-point, searched from several starting structures in PBEsol, corrected for its size, and set against HSE06's band edges", "program": "VASP 6.6.1, with our DFT code for the band edges and the permittivity, and pydefect 0.10.1 for the correction", "known_error": "Twenty-four acceptors' levels were 0.26 eV from measured ones on average, and mostly too deep; formation energies were 0.5 eV off for Schottky and Frenkel pairs, nearly all in halides, and a like calculation of neutral oxygen vacancies was 0.8 eV off."}, "notes": ["Charges from +1 to −1 were calculated, in a supercell of 48 atoms whose images lie 11.8 Å apart. There, at one mean-value k-point, away from Γ, VASP relaxed eight defect structures with PBEsol, and then, with r²SCAN+rVV10, the best at each charge that the defect held. A relaxation stops, often at its first step in the second functional, once it is predicted to gain under 4 meV more in the first or 8 meV in the second, and that gain is counted. One that runs out of steps may have up to 50 meV left. The size correction (after Kumagai and Oba) uses a static permittivity of 13.5 to 13.8 by axis.", "Only the nearest neighbours are listed, so longer bonds may be left out.", "The remaining notes are on the crystal's structure and ground state.", "Without spin–orbit coupling, a narrow gap in r²SCAN+rVV10 of a compound of Sb, Te, Hg or Tl can be too wide as well as too narrow.", "With spin–orbit coupling a gap in r²SCAN+rVV10 is usually too narrow, so it needn't be nearer the real one than the gap without."], "values": {"host_band_gap_eV": 1.26, "stable_charges": [0, -1], "transition_levels": [{"charges": "0/-1", "above_valence_band_eV": 0.03, "below_conduction_band_eV": 1.23, "kind": "shallow acceptor"}], "formation_energy_with_fermi_level_at_valence_band_top_eV": {"0": 0.73, "-1": 0.76}, "formation_energy_with_fermi_level_in_mid_gap_eV": 0.13, "growth_for_these_energies": {"favours_the_defect": "most", "chemical_potentials_from_elements_at_0_K_eV": {"Mg": -0.82, "In": -0.4}, "in_equilibrium_with": ["the phases into which the crystal would decompose, in its place", "elemental Sb", "solid InSb from the Materials Project", "solid Mg₃Sb₂ from the Materials Project"]}}, "structure": {"cell": {"a": 4.476, "c": 6.34}, "sites": [["In", "1a", 0, 0, 0], ["Al", "1c", 0.5, 0.5, 0.5], ["Sb", "2g", 0, 0.5, 0.2669]], "relaxed_in": "r²SCAN+rVV10", "starting_structure": "a calculated one from the Materials Project"}, "ground_state": {"method": "r²SCAN+rVV10", "program": "our DFT code", "energy_above_hull_meV_per_atom": 8, "magnetic_order": "none"}, "notes_on_the_results": {"notes": ["Aligned by the mean electrostatic potential, HSE06's valence-band top lies 0.16 eV below r²SCAN+rVV10's, and its conduction-band bottom 0.10 eV above r²SCAN+rVV10's, whose gap is 0.99 eV with the supercell's settings. These values leave out spin–orbit coupling, which narrows the ground state's gap by 0.22 eV. Unless it is said below, a deep level stays put while those edges move, so its depth changes by that edge's shift.", "The level (0/−1) is shallow: no deeper state of its hole was found by a search that began in PBEsol, and a hydrogen-like model with a calculated band mass of 0.35 free-electron masses binds it by roughly 0.026 eV.", "At a charge of −1, it has 4 Sb at 2.76 Å, where In had 4 Sb at 2.81 Å.", "These energies put the crystal 6 meV per atom above its competing phases of other formulas, which is within the functional's error, so it is taken as level with them, which narrows the chemical potentials' range or fixes them.", "With the Fermi level less than 0.50 eV below the conduction-band bottom its energy is below zero, so it would form until it had pushed the Fermi level back.", "The remaining notes are on the crystal's structure and ground state.", "The crystal lies 8 meV per atom above another structure of this formula, one from Alexandria in space group I-42d."]}, "run_times": {"this_property": ["Our DFT code, r²SCAN single point, 2 runs (4 atoms): 3 s (294 k-points) and 6 s (72 k-points) on 4 vCPUs.", "Our DFT code, r²SCAN single point with band energies, 3 runs (4 atoms): from 4 s (245 k-points, bands at 4 k-points) to 13 s (72 k-points, bands at 66 k-points) on 4 vCPUs (Intel Xeon), summing to 27 s.", "Our DFT code, HSE06 single point with band energies (4 atoms, 108 k-points, bands at 2 k-points): 17 s on 16 vCPUs (AMD EPYC).", "Our DFT code, r²SCAN DFPT Γ-point phonons, permittivity and Born charges with their ground state (4 atoms, 245 k-points, further k-points of its own for the field's response): 78 s on 4 vCPUs (Intel Xeon Platinum 8488C).", "pydefect, finite-size charge corrections, 7 runs: 2 to 3 s each on 4 vCPUs (AMD EPYC), summing to 15 s.", "Its runs, timed or not, include those on the perfect crystal, and any on an element, but not those behind its hull of competing phases."]}}